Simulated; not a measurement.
{"formula": "AlCl4", "space_group": "C2/m", "property": "lattice thermal conductivity", "of": {"temperature_K": 600}, "method": {"name": "the phonons' Boltzmann equation with three-phonon, four-phonon and isotope scattering, and wave-like tunnelling between branches, on forces from r²SCAN+rVV10", "program": "The DFT code, phono3py 4.13 and FourPhonon 1.3, with our own scripts for the force constants", "known_error": "In our tests near 300 K, some in PBEsol, crystals that were too anharmonic for this method or had imaginary modes came out at 0.3 to 4 times the measured value."}, "notes": ["An element's sites are numbered in the order in which the structure lists them.", "Wavevectors q are in the reciprocal axes of the conventional cell.", "The remaining notes are on the crystal's structure and ground state.", "The gap of a halide in r²SCAN+rVV10 is typically 25 to 35% too narrow, by our tests."], "caution": "Some of these results are doubtful; see the notes after them.", "values": {"conductivity_W_per_m_K": null}, "structure": {"cell": {"a": 5.929, "b": 10.241, "c": 8.889, "beta": 100.37}, "sites": [["Al", "4g", 0, 0.1673, 0], ["Cl", "4i", 0.1029, 0, 0.8495], ["Cl", "4i", 0.3381, 0, 0.5157], ["Cl", "8j", 0.1386, 0.3209, 0.8477]], "relaxed_in": "r²SCAN+rVV10", "starting_structure": "a calculated one from the Open Quantum Materials Database"}, "ground_state": {"method": "r²SCAN+rVV10", "program": "dft", "energy_above_hull_meV_per_atom": 33, "magnetic_order": "none"}, "notes_on_the_results": {"notes": ["The conductivity isn't settled, since at 600 K the calculated widths of its phonons are on average 32.5% of their frequencies, counting none as over 100%, and we trust this perturbation theory only up to 8%. Without four-phonon scattering, whose calculated rates are unsure once they are so high, the mean width would be 19.6%. The fitted force constants give no imaginary phonon.", "Much of the heat would pass by tunnelling between modes, which this method overestimates in a crystal of weakly bound layers, chains or molecules. The solution itself came to 0.65 W/(m K), as a mean over directions. That and the figures below may be far off, and count as no values. In our tests, crystals that were too anharmonic mostly came out at 0.4 to 0.9 times their measured conductivities, but CuI at 4 times. The force constants were fitted to the forces in 142 randomly displaced supercells, with Born charges found by perturbation theory with r²SCAN.", "By direction, the solution came to 1.04 W/(m K) along a, 0.73 along b and 0.21 along c, and its principal values are 0.16, 0.73 and 1.04. The lowest lies 3° from the normal to a and b. The lowest isn't settled, since much of it is tunnelling between modes, which this method overestimates across weakly bound layers or chains.", "The heat capacity is 1.51 MJ/(m³ K). In displacements as large as classical thermal motion's, the cubic forces are 26% of the harmonic ones. The strongest bonds set that figure, which says little of a loosely held atom. Over all the modes, most of which carry little heat, the phonons' widths are on average 32.5% of their frequencies, and would be 19.6% without four-phonon scattering. Four-phonon collisions make 32% of the scattering of those that carry the heat.", "Half of the heat is carried by phonons below 181 cm⁻¹, and nine tenths below 340, in a spectrum that reaches 546 and whose widest gap runs from 492 to 545. Half is carried by free paths of over 0.99 nm, in modes that hold 6.8% of the heat capacity. Half is carried by phonons that are faster than 2.2 km/s, and half by those that live longer than 0.51 ps. These medians follow whichever modes still carry the heat, so more scattering can raise them.", "By frequency, in steps of 50 cm⁻¹ from zero, the shares of the heat are 3, 5, 18, 33, 23, 7, 2, 4 and 4%, with 2% above 450. By branch, counted from the lowest at each wavevector, the first 6 carry 1, 2, 1, 0, 0 and 0%, and the other 24 together 97%.", "These are the 8 modes with the largest shares of the heat on this mesh of 1,078 wavevectors, each with its number of equivalent wavevectors, its frequency, speed and lifetime, and their joint share: branch 2 at q = (0, 1/7, 0), ×2, 13 cm⁻¹, 2.7 km/s, 5.1 ps, 0.7%; branch 26 at q = (0, 1/7, 1/7), ×4, 359 cm⁻¹, 11 km/s, 0.20 ps, 0.6%; branch 26 at q = (1/11, 0, −1/7), ×2, 366 cm⁻¹, 9.6 km/s, 0.25 ps, 0.3%; branch 26 at q = (1/11, 1/7, 1/7), ×4, 366 cm⁻¹, 7.0 km/s, 0.22 ps, 0.2%; branch 26 at q = (1/11, 0, 1/7), ×2, 354 cm⁻¹, 10.0 km/s, 0.20 ps, 0.2%; branch 13 at q = (4/11, 5/7, 2/7), ×4, 155 cm⁻¹, 3.3 km/s, 0.86 ps, 0.2%; branch 13 at q = (6/11, 1/7, −4/7), ×4, 153 cm⁻¹, 3.4 km/s, 0.77 ps, 0.2%; branch 13 at q = (2/11, 6/7, 2/7), ×4, 158 cm⁻¹, 3.6 km/s, 0.67 ps, 0.2%. The modes nearest Γ also stand for the longer waves that the mesh misses, so their shares, and those of the lowest frequencies, depend on the mesh. The four-phonon rates are sampled at random, so the lifetime and share of a mode that is scattered mostly that way can be far off.", "It would be 31% higher without four-phonon scattering, the same with one isotope of each element, and 1% higher by relaxation times. Tunnelling between modes gives 60% of it, or 0.39 W/(m K), which is left out of the shares of the heat above. In grains of 100 nm, whose walls scatter every phonon, it is 0.64 W/(m K), or 98% as much. That includes 0.39 W/(m K) of tunnelling, which was calculated again with the walls' scattering added to the modes' widths. Of the heat in those grains, tunnelling aside, half is carried below 182 cm⁻¹ and nine tenths below 340, and the lowest three branches carry 3%. Tunnelling isn't calculated again for the mean values without four-phonon scattering and with one isotope of each element, but is held at 0.39 W/(m K).", "By the fitted force constants, the lowest optical mode at Γ is 31 cm⁻¹, moving the atoms mostly along b, with 96% of its kinetic energy on Cl (79% on Cl2 and 11% on Cl3); and the lowest mode of the waves that double the cell, at q = (0, 0, 1/2), is 12 cm⁻¹, moving the atoms mostly along b, with 80% of its kinetic energy on Cl (53% on Cl3 and 27% on Cl1) and 20% on Al. Under 40 cm⁻¹ the fit can be off by tens of cm⁻¹, and can hide a weak instability. A mode can be low because its atoms are heavy, so these shares needn't show which atom is held most loosely.", "At 600 K its phonons are strongly damped. Heat then also shifts their frequencies, which is left out, and can change the value by a third or more.", "In its harmonic spectrum, by frozen waves, a mode at Γ or on the zone's boundary is too soft, beside the calculation's noise, to be sure of its frequency or that it's real."]}, "run_times": {"this_property": ["Drawing of randomly displaced supercells: 1 s on 4 vCPUs (AMD EPYC).", "r²SCAN+rVV10 single point, 72 runs: from 4 s (30 atoms, 2×2×2 k-mesh) to 26 s (50 atoms, 4 k-points) on 16 vCPUs (Intel Xeon), summing to 9.3 min.", "r²SCAN+rVV10 single point, 74 runs: from 10 s (30 atoms, 4 k-points) to 33 s (40 atoms, 4 k-points) on 4 vCPUs (Intel Xeon), summing to 22 min.", "r²SCAN DFPT permittivity and Born charges with their ground state (10 atoms, 63 k-points, further k-points of its own for the field's response): 10 s on 16 vCPUs (Intel Xeon).", "phono3py and FourPhonon, phonon Boltzmann transport with three-phonon scattering and randomly sampled four-phonon processes, after a fit of force constants to given forces (10 atoms, 1,078 three-phonon q-points): 5.7 min on 16 vCPUs (AMD EPYC).", "Together these used 5.5 vCPU-hours."]}}